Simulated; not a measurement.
{"material": "amorphous SiO₂/largely crystalline HfO₂ with an oxide layer of 50% Lu and 50% Y", "family": "dipole layers between amorphous silica and largely crystalline hafnia", "design": {"dopant": "Lu", "codopant": "Y", "share": 50}, "added_cations_1e14_per_cm2": {"Lu": 3.63, "Y": 3.63}, "method": "Learned potentials made this structure. NEP89 quenched the two films, and PET-MAD relaxed them, and then, with every mass set to 25 u, melted the middle of the stack at 5000 K, held it at 3200 K for 4.5 ps, cooled it to 1400 K in 9 ps and then to 100 K, and relaxed it. r²SCAN at 500 eV (PAW, Γ point, dipole correction) then relaxed it for up to 12 steps, towards 0.12 eV/Å. Atoms tagged 0 stayed where the potentials put them, and those tagged 2 moved as one body. The undoped stacks' and crystalline oxides' values were calculated beforehand in the DFT code, with the same PAW files. A threshold shift is the vacuum step of a blank, which is the same stack with a layer of HfO₂, less this stack's.", "check_against_measurements": "This method missed its check: for six elements, differences between mean shifts were 0.32 V off, where 0.25 was allowed and predicting no change gives 0.44. That supports a large change's direction, and not its size. The other quantities are unchecked. No measured shift was compared for Lu. Measured with Y alone, in other stacks: −0.14 V for 0.1 nm of its oxide, and −0.22 V for 0.7 nm (Zheng et al., IEEE Transactions on Electron Devices, 2022).", "limits": "There is no silicon channel, gate metal or fixed charge, and the layer was put at the interface by hand. The potentials have no explicit long-range electrostatics. PET-MAD's energies favour large dipoles more than r²SCAN's do, so it probably exaggerates differences between layers. The slab's free faces can set its gap. The melt's height is fixed by an assumed volume for each oxide, which the added thickness mostly repeats.", "note": "This is one small glass. Its step scatters from glass to glass by 0.6 to 1.2 V, depending on the layer, so only the mean of many is a prediction. A state's shares are as the DFT code divides it among the atoms, and another division would give other shares.", "zero_of_the_shifts": "The blank only adds HfO₂ to HfO₂, which should shift nothing, yet its vacuum step lies 0.26 ± 0.05 V from that of the stack with no layer, for an unknown cause. So the zero of these shifts is unsure by about that much, and those from the blank were mostly more negative than the measured ones.", "threshold_shift_of_all_cells_V": {"mean": -0.373, "standard_error": 0.077, "cells": 128, "mean_from_the_stack_with_no_layer": -0.108}, "r2SCAN": {"vacuum_step_hafnia_less_silica_eV": -1.014, "slab_gap_eV": 3.811, "highest_filled_state_shares": {"O": 0.96, "Si": 0.0, "Hf": 0.04, "Y": 0.0, "Lu": 0.0}, "lowest_empty_state_shares": {"O": 0.43, "Si": 0.0, "Hf": 0.54, "Y": 0.01, "Lu": 0.02}, "threshold_shift_V": 0.247, "largest_force_left_eV_per_angstrom": 0.108, "dopants": {"Lu": {"effective_coordination_number": 5.18, "oxygen_bond_angstrom": 2.22, "share_of_its_oxygens_on_Si": 0.63, "share_of_its_oxygens_on_Hf": 0.47}, "Y": {"effective_coordination_number": 5.32, "oxygen_bond_angstrom": 2.278, "share_of_its_oxygens_on_Si": 0.5, "share_of_its_oxygens_on_Hf": 0.6}}, "Si_O_Si_bridges": 39, "oxygens_on_one_Si": 18, "O_O_bonds": 0}, "structure_from_the_learned_potentials": {"cell_angstrom": [10.5, 10.5, 29.0], "elements": "O Si Si O O Si Si O O Si O O O O O O Si Si O O O O O Si O O O O O Si O O Si Si Si O O O O O Si O Si O O Si O Si O O O O O O Si Si Si O Si O Si O O O O O Si Si Si O O O O O Hf O O O O O Hf O Hf O Hf O O O O Hf O O O O O Hf O Hf Hf O Hf O O Hf Hf O O O O Hf O O Hf O O Hf Hf O Hf Hf O Hf Hf O O O Hf O O O O Hf O Hf O O Hf Hf O O O O O O O O Y O O O O Lu Y O O O Lu O Y Lu Lu O O Y", "tags": "10001001011011011111001100001111101001110010110010011001110010110010011122221221212122121122222112222121121211221221121211111121211221122211111111111111111111111111", "positions_angstrom": [[9.888, 5.814, 11.407], [0.858, 0.258, 6.557], [0.683, 7.931, 6.209], [0.767, 7.976, 7.839], [8.515, 5.063, 19.104], [5.648, 7.048, 6.463], [1.409, 3.101, 6.622], [2.726, 8.801, 13.034], [6.904, 7.275, 5.411], [1.61, 3.658, 9.754], [7.55, 1.83, 15.925], [8.52, 2.298, 8.084], [1.123, 3.278, 12.991], [10.38, 9.113, 12.513], [2.857, 6.079, 7.928], [9.303, 1.167, 13.916], [3.408, 10.14, 12.4], [7.329, 1.242, 11.361], [8.688, 8.01, 10.746], [1.757, 8.006, 9.928], [10.346, 3.455, 6.364], [1.143, 9.414, 5.675], [4.805, 8.822, 15.131], [9.396, 9.361, 11.249], [4.306, 6.373, 5.807], [8.108, 4.556, 6.863], [7.948, 8.412, 7.496], [8.141, 2.042, 5.611], [6.473, 1.635, 12.592], [7.589, 2.562, 9.369], [0.391, 6.08, 14.046], [4.162, 7.307, 9.833], [4.956, 8.588, 10.523], [8.178, 8.204, 5.875], [7.186, 5.532, 12.922], [1.36, 10.481, 8.079], [1.685, 6.778, 5.681], [0.13, 3.503, 10.264], [6.142, 9.137, 9.497], [3.8, 6.429, 15.472], [8.206, 0.493, 6.165], [6.148, 6.028, 7.612], [9.406, 6.163, 14.783], [6.993, 0.261, 7.26], [4.613, 0.117, 13.354], [8.282, 0.643, 15.059], [1.627, 2.932, 8.209], [8.802, 3.104, 6.688], [10.311, 9.77, 9.94], [5.395, 8.51, 7.193], [6.852, 3.969, 9.114], [8.363, 2.505, 10.853], [2.631, 2.852, 10.776], [9.749, 0.4, 6.679], [2.838, 5.842, 6.334], [2.468, 2.55, 12.375], [8.601, 6.417, 10.621], [7.249, 5.87, 11.329], [6.639, 9.308, 7.928], [1.596, 1.596, 5.989], [5.425, 10.295, 14.725], [2.412, 4.269, 6.049], [5.372, 8.073, 12.001], [6.616, 1.345, 9.852], [9.667, 7.594, 5.685], [8.064, 9.692, 5.17], [2.726, 6.671, 9.418], [0.899, 9.18, 8.93], [7.376, 5.182, 8.18], [8.46, 6.013, 9.052], [8.262, 6.49, 13.654], [2.092, 5.305, 10.079], [4.692, 6.525, 22.019], [4.362, 8.274, 23.83], [3.213, 10.025, 23.404], [7.17, 4.775, 23.783], [0.383, 4.837, 20.115], [9.615, 8.278, 23.827], [7.213, 10.028, 21.824], [7.615, 2.473, 18.415], [0.549, 1.275, 22.297], [2.398, 4.518, 16.443], [5.806, 4.774, 22.305], [0.363, 10.204, 18.091], [3.216, 3.024, 23.401], [1.918, 4.78, 23.78], [1.426, 1.321, 15.704], [7.219, 6.519, 21.822], [4.943, 4.795, 20.301], [4.391, 7.234, 13.582], [4.689, 3.025, 22.011], [4.688, 10.028, 22.019], [9.94, 6.528, 22.014], [1.917, 1.275, 23.77], [9.614, 4.78, 23.83], [1.53, 9.985, 19.772], [4.327, 7.276, 18.036], [8.469, 6.525, 23.407], [5.804, 1.277, 22.308], [9.612, 1.271, 23.825], [8.468, 3.026, 23.412], [5.676, 5.665, 13.483], [1.964, 3.029, 21.817], [3.92, 2.866, 19.814], [4.451, 5.238, 17.004], [7.219, 3.026, 21.826], [5.522, 1.348, 19.975], [9.94, 3.029, 22.022], [0.366, 1.228, 20.169], [4.505, 10.037, 19.638], [9.934, 10.025, 22.009], [7.173, 8.275, 23.776], [1.248, 4.647, 18.108], [1.964, 10.022, 21.817], [1.968, 6.525, 21.817], [6.115, 1.531, 17.564], [9.706, 6.568, 19.657], [4.358, 1.28, 23.83], [1.037, 1.553, 17.552], [3.216, 6.524, 23.405], [3.124, 0.936, 20.146], [6.541, 7.891, 18.298], [3.866, 6.647, 20.013], [6.41, 6.102, 17.443], [2.222, 2.814, 18.605], [8.245, 10.434, 11.497], [0.555, 4.779, 22.303], [5.928, 9.906, 18.029], [1.921, 8.277, 23.774], [7.039, 10.149, 14.593], [0.401, 8.281, 20.206], [8.467, 10.024, 23.406], [7.17, 1.279, 23.785], [10.122, 8.561, 17.018], [4.8, 2.997, 18.03], [4.36, 4.771, 23.824], [0.553, 8.279, 22.299], [5.802, 8.276, 22.305], [9.217, 4.781, 15.558], [8.527, 7.974, 18.533], [5.743, 4.104, 15.963], [1.252, 8.746, 15.85], [3.028, 9.999, 18.13], [2.302, 0.883, 12.529], [7.658, 4.008, 13.16], [2.875, 6.171, 12.896], [1.073, 7.214, 12.232], [9.205, 7.407, 15.766], [3.927, 9.853, 10.87], [3.016, 5.276, 18.832], [3.609, 3.191, 13.351], [9.694, 3.704, 12.119], [5.757, 3.009, 14.067], [9.325, 10.164, 15.914], [5.1, 1.026, 15.734], [5.69, 8.078, 20.104], [2.162, 4.749, 14.355], [0.364, 6.598, 17.994], [9.194, 2.994, 19.803], [3.236, 8.507, 16.582], [0.54, 10.461, 14.371], [3.154, 8.531, 20.206], [10.304, 3.132, 17.784], [7.797, 4.324, 17.069]]}, "structure_after_r2SCAN": {"cell_angstrom": [10.5, 10.5, 29.0], "elements": "O Si Si O O Si Si O O Si O O O O O O Si Si O O O O O Si O O O O O Si O O Si Si Si O O O O O Si O Si O O Si O Si O O O O O O Si Si Si O Si O Si O O O O O Si Si Si O O O O O Hf O O O O O Hf O Hf O Hf O O O O Hf O O O O O Hf O Hf Hf O Hf O O Hf Hf O O O O Hf O O Hf O O Hf Hf O Hf Hf O Hf Hf O O O Hf O O O O Hf O Hf O O Hf Hf O O O O O O O O Y O O O O Lu Y O O O Lu O Y Lu Lu O O Y", "tags": "10001001011011011111001100001111101001110010110010011001110010110010011122221221212122121122222112222121121211221221121211111121211221122211111111111111111111111111", "positions_angstrom": [[9.855, 5.632, 11.424], [0.858, 0.258, 6.557], [0.683, 7.931, 6.209], [0.767, 7.976, 7.839], [8.637, 5.142, 18.873], [5.648, 7.048, 6.463], [1.409, 3.101, 6.622], [2.714, 8.873, 12.948], [6.904, 7.275, 5.411], [1.597, 3.64, 9.748], [7.646, 1.912, 15.659], [8.52, 2.298, 8.084], [1.195, 3.299, 12.952], [10.398, 9.197, 12.458], [2.857, 6.079, 7.928], [9.392, 1.318, 13.633], [3.407, 10.172, 12.267], [7.306, 1.169, 11.278], [8.98, 7.902, 10.694], [1.744, 8.014, 9.92], [10.346, 3.455, 6.364], [1.143, 9.414, 5.675], [4.903, 8.887, 14.93], [9.418, 9.364, 11.186], [4.306, 6.373, 5.807], [8.108, 4.556, 6.863], [7.948, 8.412, 7.496], [8.141, 2.042, 5.611], [6.55, 1.618, 12.553], [7.559, 2.545, 9.344], [0.443, 6.232, 13.986], [4.145, 7.298, 9.804], [4.934, 8.601, 10.447], [8.178, 8.204, 5.875], [7.185, 5.598, 12.793], [1.36, 10.481, 8.079], [1.685, 6.778, 5.681], [0.167, 3.36, 10.33], [6.157, 9.137, 9.479], [3.813, 6.498, 15.293], [8.206, 0.493, 6.165], [6.148, 6.028, 7.612], [9.424, 6.234, 14.634], [6.993, 0.261, 7.26], [4.649, 0.16, 13.153], [8.368, 0.738, 14.777], [1.627, 2.932, 8.209], [8.802, 3.104, 6.688], [10.312, 9.842, 9.898], [5.395, 8.51, 7.193], [6.852, 3.969, 9.114], [8.373, 2.391, 10.787], [2.72, 2.903, 10.709], [9.749, 0.4, 6.679], [2.838, 5.842, 6.334], [2.523, 2.597, 12.297], [8.671, 6.329, 10.581], [7.224, 5.983, 11.213], [6.639, 9.308, 7.928], [1.596, 1.596, 5.989], [5.525, 10.351, 14.487], [2.412, 4.269, 6.049], [5.401, 8.156, 11.917], [6.541, 1.352, 9.805], [9.667, 7.594, 5.685], [8.064, 9.692, 5.17], [2.701, 6.663, 9.41], [0.899, 9.18, 8.93], [7.376, 5.182, 8.18], [8.519, 5.973, 9.003], [8.268, 6.559, 13.519], [1.996, 5.319, 10.044], [4.898, 6.584, 21.727], [4.567, 8.334, 23.538], [3.419, 10.084, 23.112], [7.376, 4.834, 23.491], [0.521, 4.914, 19.858], [9.82, 8.337, 23.535], [7.419, 10.088, 21.532], [7.731, 2.55, 18.164], [0.755, 1.334, 22.005], [2.512, 4.536, 16.24], [6.012, 4.834, 22.013], [0.456, 10.256, 17.851], [3.422, 3.084, 23.109], [2.124, 4.84, 23.488], [1.513, 1.392, 15.562], [7.425, 6.578, 21.53], [5.086, 4.851, 20.011], [4.384, 7.277, 13.422], [4.895, 3.084, 21.719], [4.893, 10.087, 21.727], [10.146, 6.588, 21.722], [2.123, 1.334, 23.478], [9.82, 4.84, 23.538], [1.687, 10.014, 19.484], [4.469, 7.374, 17.786], [8.675, 6.585, 23.115], [6.01, 1.336, 22.016], [9.818, 1.33, 23.533], [8.673, 3.085, 23.12], [5.677, 5.733, 13.353], [2.17, 3.088, 21.525], [4.047, 2.912, 19.58], [4.55, 5.314, 16.81], [7.425, 3.085, 21.534], [5.698, 1.388, 19.717], [10.146, 3.088, 21.73], [0.561, 1.297, 19.868], [4.667, 10.092, 19.379], [10.139, 10.084, 21.717], [7.378, 8.334, 23.484], [1.361, 4.733, 17.881], [2.17, 10.082, 21.524], [2.174, 6.584, 21.525], [6.233, 1.597, 17.329], [9.833, 6.655, 19.404], [4.564, 1.339, 23.537], [1.138, 1.65, 17.409], [3.422, 6.583, 23.113], [3.293, 0.989, 19.858], [6.681, 7.969, 18.005], [4.025, 6.721, 19.759], [6.519, 6.162, 17.223], [2.334, 2.935, 18.42], [8.137, 10.295, 11.367], [0.76, 4.838, 22.01], [6.06, 9.981, 17.757], [2.126, 8.336, 23.482], [7.142, 10.201, 14.352], [0.576, 8.326, 19.929], [8.673, 10.084, 23.114], [7.376, 1.339, 23.492], [10.185, 8.666, 16.768], [4.891, 3.022, 17.793], [4.566, 4.83, 23.532], [0.759, 8.338, 22.007], [6.008, 8.336, 22.013], [9.295, 4.788, 15.298], [8.652, 8.066, 18.336], [5.847, 4.175, 15.789], [1.306, 8.817, 15.613], [3.129, 10.025, 17.887], [2.32, 0.932, 12.422], [7.63, 4.065, 13.004], [2.863, 6.248, 12.699], [0.984, 7.218, 12.114], [9.154, 7.425, 15.67], [3.882, 9.858, 10.73], [3.126, 5.418, 18.563], [3.671, 3.248, 13.241], [9.666, 3.464, 12.195], [5.788, 3.055, 13.944], [9.414, 10.25, 15.615], [5.214, 1.091, 15.491], [5.873, 8.149, 19.824], [2.203, 4.84, 14.199], [0.471, 6.668, 17.732], [9.29, 3.102, 19.564], [3.309, 8.549, 16.34], [0.69, 10.535, 14.184], [3.334, 8.593, 19.969], [10.408, 3.227, 17.56], [7.898, 4.392, 16.849]]}, "run_times": ["melt and quench of 2 cells with the learned potential PET-MAD, 64 runs (164 atoms): 2,047 to 5,212 s each on 4 vCPUs (AMD EPYC, Intel Xeon).", "r²SCAN relaxation, 128 runs (164 atoms): 135 to 1,045 s each on 16 vCPUs (AMD EPYC, Intel Xeon).", "HSE06 single point, 4 runs (164 atoms): 810 to 1,024 s each on 16 vCPUs (Intel Xeon)."]}